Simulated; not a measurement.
{"formula": "B4C", "space_group": "R-3m", "property": "the elastic constants, and the bulk, shear and Young's moduli", "method": {"name": "small strains, starting from the crystal as relaxed in revTPSS", "program": "VASP 6.6.1", "run_in": "revTPSS", "as_run": ["VASP strained the relaxed crystal, in revTPSS."], "in_general": "The cell is strained slightly along each independent direction, its atoms are relaxed, and the elastic constants are read from the stresses, in the ground state's own method and magnetic order. The moduli are Hill's means for a dense polycrystal at 0 K. They say how a perfect crystal gives at first, and nothing of when it yields or breaks. Our DFT code, VASP or ABINIT gives the forces and stresses, and our own scripts fit the constants to them. Outside our DFT code they also relax the atoms, and they correct VASP's stress for its cutoff.", "caveats": ["This is the ideal B₁₂(CCC) structure that was first published. Real boron carbide has mostly B₁₁C icosahedra and C–B–C chains, and a model of that is calculated apart."]}, "notes": ["VASP strained the relaxed crystal, in revTPSS."], "structure": {"cell": {"a": 5.622, "c": 12.07}, "sites": [["B", "18h", 0.108, 0.892, 0.3859], ["B", "18h", 0.166, 0.834, 0.1406], ["C", "3a", 0, 0, 0], ["C", "6c", 0, 0, 0.1105]], "relaxed_in": "revTPSS", "starting_structure": "a calculated one from the Materials Project"}, "values": {"bulk_modulus_in_GPa": 231, "shear_modulus_in_GPa": 173, "Young's_modulus_in_GPa": 414}, "notes_on_the_results": {"notes": ["Elastic constants in GPa (atoms relaxed under strains of about 1%, x along a and y in the plane of a and b): C₁₁ = 501, C₁₂ = 122, C₁₃ = 75.8, C₃₃ = 527, C₄₄ = 139, C₁₄ = 23.0.", "A polycrystal, by Hill's mean: bulk modulus 231 GPa, shear modulus 173 GPa, Young's modulus 414 GPa, Poisson's ratio 0.20."]}, "run_times": {"this_calculation": ["The learned potential PET-OMat, finite-difference Hessian to precondition DFT's relaxation, 5 runs (15 atoms): 7 to 10 s each on 4 vCPUs (AMD EPYC), summing to 46 s.", "VASP, revTPSS relaxation in a fixed cell for the elastic constants, 4 runs (15 atoms, 175 k-points): from 78 s (3 steps) to 2.7 min (4 steps) on 16 vCPUs, summing to 8.1 min.", "VASP, revTPSS relaxation in a fixed cell for the elastic constants (15 atoms, 175 k-points, 2 steps): 67 s on 4 vCPUs (Intel Xeon).", "Together these used 2.3 vCPU-hours."]}}